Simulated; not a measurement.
{"fragment": "NH3", "formula": "H3N", "covered_by": "PF3*, 4 in the cell, or 3.6 a nm²", "face": "Mo(110)", "about": "Part of a network of reactions for the thermal atomic layer deposition of Mo on itself. The slab was cut from the crystal at rev-vdW-DF2's lattice (a = 3.149 Å), and is 6.7 Å thick, with its lowest 50% of atoms held. In rev-vdW-DF2's tests of this slab with Cl, CO and an adatom, a finer k-mesh than the energies' moved an energy of adsorption by up to 0.03 eV (1.5%), a wider cell (where the site was the same) by 0.02 eV (0.8%), and more held layers by 0.02 eV (0.9%), where the percentages are of those energies' mean size. ", "method": "Plane-wave PAW DFT in our DFT code. rev-vdW-DF2 made the structures and vibrations, from starts that learned potentials proposed, and r²SCAN+rVV10, optB88-vdW and RPBE are single points on those structures. optB88-vdW is close kin to rev-vdW-DF2, so their agreement shows little. RPBE has no dispersion, so it binds large fragments too weakly, to the slab and to each other. A star marks what is adsorbed. Energies are electronic, with no zero-point energy unless they say so. PET-MAD ran with D3 dispersion. The slab is Mo64, with its lowest 32 atoms held, in a cell of 1.12 nm² by 22.5 Å, with a dipole correction. Its k-mesh is 2×2 shifted for structures and 3×3 for energies, which are extrapolated from a Gaussian smearing of 0.2 eV. Each energy had a search for lower electronic states. rev-vdW-DF2's also tested for a magnet, and the other methods have spin only where it found one. In a bond or a structure the slab's atoms are marked (s) and the layer's (l), and z is from the slab's highest atom under the layer alone. Atoms count as bonded within 1.22 times the sum of their covalent radii plus 0.1 Å, and hollows of different stacking aren't told apart. Wavenumbers are with the slab held still, so by the reduced mass the stretch of a bond to one of its atoms is too low, by up to about half where that atom is much the lighter. The layer is held still too, so the stretch of a heavy atom's bond to one of its light atoms can be several times too low. The layer's copies are spectators, and whatever the equation names is added to them. Every structure has that same count, which stay whole on the slab but are arranged anew, and its energy is taken against the layer alone, as its own search arranged it, which needn't be the lowest way. What is added can squeeze the spectators into the rest of a small cell, which can cost more than on a wide face at this coverage. Only a metal atom that is added, bare or in a complex, may bond to spectators, and not if one of its ligands is their like. Any other bond to one counts as another species, and so as another step. Whether such a layer would form, or last at a process's temperature, isn't tested here.", "the_layer_alone_in_rev-vdW-DF2": {"copies_by_their_bonds": {"P to 2 Mo": 4}}, "known_errors": ["Against 9 binding energies of H, O and small molecules on Ru, Rh and Ir, derived from measurements, the mean absolute error was 0.33 eV (29% of the mean size) in rev-vdW-DF2, 0.49 (43%) in r²SCAN+rVV10, 0.33 (29%) in optB88-vdW and 0.29 (25%) in RPBE. In rev-vdW-DF2, all of them were too strong. RPBE's error is mostly that of NH₃ and two alkanes, which it binds too weakly or not at all. In rev-vdW-DF2, 7 differences between them of over 0.2 eV (0.61 on average) were 25% off, and 100% had the right sign. So rev-vdW-DF2 missed our pass mark (0.2 eV and 25%, with differences under 50% off and 85% right in sign). Trends between faces are barely tested. No measured case had a halogen, a precursor or a large ligand, or was on Mo or a compound.", "That check is of clean faces. Among spectators only two values were checked, water's binding among O on Ru and CO's barrier to burning among O on Rh (with 0.44 of a layer, against the measured 0.5), and the mean absolute error was 0.18 eV (20% of the mean size) in rev-vdW-DF2, 0.33 (37%) in r²SCAN+rVV10, 0.18 (21%) in optB88-vdW and 0.27 (30%) in RPBE. These are too few for a pass.", "A lower arrangement may exist. A fragment that is no step's reactant has seldom had such a start.", "Of 161 random states and tops on covered faces, a search twice as long from another seed found one lower by over 0.1 eV for 29 (18%), by 1.12 eV at most, and only a higher one for 25. It found one for 1 of the 2 that had none.", "In 14 random cases with no spin in the narrower cells, VASP's r²SCAN+rVV10 gave the saddles' heights over their two ends within 0.008 eV of this program's on average (1.0% of their mean size), and 0.04 eV at worst."], "search": "The learned potential PET-MAD relaxed 72 starts, and then 32 changes to the lowest. Another learned potential relaxed the lowest again. DFT relaxed 5 of the proposed structures.", "reaction": "NH3(g) → NH3*", "its_energy_eV": {"covered": {"rev-vdW-DF2": -1.46, "r²SCAN+rVV10": -1.57, "optB88-vdW": -1.46, "RPBE": -0.85, "range": "0.72 eV, 54% of their mean size (0.11 eV without RPBE)", "signs": "agree"}, "clean": {"rev-vdW-DF2": -1.12, "r²SCAN+rVV10": -1.21, "optB88-vdW": -1.12, "RPBE": -0.67}}, "rise_from_the_clean_face_eV": {"rev-vdW-DF2": -0.35, "r²SCAN+rVV10": -0.36, "optB88-vdW": -0.34, "RPBE": -0.19, "range": "0.17 eV, 55% of their mean size (0.02 eV without RPBE)", "signs": "agree"}, "in_rev-vdW-DF2": {"bonded": "N to 1 Mo", "bonded_on_the_clean_face": "N to 1 Mo", "bonds_to_the_slab_Å": {"N1–Mo(s)": [2.27]}, "own_bonds_Å": {"N1–H2": 1.03, "N1–H3": 1.03, "N1–H4": 1.03}, "bader_charge_e": 0.13, "bader_charges_e": {"N1": -1.09, "H2": 0.41, "H3": 0.41, "H4": 0.4}, "work_function_eV": {"the_layer_alone": 5.43, "with_it": 5.16}, "wavenumbers_cm-1": "148 160 198 343 579 620 1229 1589 1591 3326 3419 3421", "to_the_nearest_spectators_Å": ["H4–F(l) 2.14", "H3–F(l) 2.17", "H2–F(l) 2.19"], "structure_Å": "N1 0.00 0.00 2.37; H2 0.93 -0.26 2.72; H3 -0.68 -0.68 2.74; H4 -0.22 0.91 2.77; Mo(s) 0.01 0.05 0.10; F(l) -1.59 2.56 2.78; F(l) -1.95 -2.30 3.43; F(l) 2.84 0.53 3.43"}, "run_times": ["a search for a fragment's layers with the learned potential PET-MAD (100 atoms): 1,724 s on 16 vCPUs (AMD EPYC).", "anneals by molecular dynamics, and relaxations with a learned potential, and not DFT (80 atoms): 136 s on one shared H100.", "relaxations with a learned potential, and not DFT, 2 runs (80 to 84 atoms): 2 s each on one shared H100.", "rev-vdW-DF2 relaxation of a slab in our DFT code, 9 runs (80 to 84 atoms): 126 to 427 s each on 16 vCPUs (AMD EPYC, Intel Xeon).", "rev-vdW-DF2 single point on a slab in our DFT code, with a search for lower electronic states, 3 runs (80 to 84 atoms): 33 to 332 s each on 16 vCPUs (AMD EPYC).", "a search for a fragment's poses with the learned potential PET-MAD (68 atoms): 48 s on 16 vCPUs (AMD EPYC).", "a search for a fragment's poses among spectators with the learned potential PET-MAD (84 atoms): 469 s on 16 vCPUs (AMD EPYC).", "r²SCAN+rVV10 single point on a slab in our DFT code, with a search for lower electronic states, 2 runs (80 to 84 atoms): 118 to 581 s each on 16 vCPUs (AMD EPYC, Intel Xeon).", "optB88-vdW single point on a slab in our DFT code, with a search for lower electronic states, 2 runs (80 to 84 atoms): 39 to 81 s each on 16 vCPUs (AMD EPYC).", "RPBE single point on a slab in our DFT code, with a search for lower electronic states, 2 runs (80 to 84 atoms): 34 to 38 s each on 16 vCPUs (AMD EPYC).", "rev-vdW-DF2 force constants of an adsorbate by finite differences in our DFT code (84 atoms): 540 s on 16 vCPUs (Intel Xeon)."]}